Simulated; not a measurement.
{"formula": "TmZn", "space_group": "Pm-3m", "property": "relaxed structure and ground state", "method": {"name": "vdW-DF-cx", "program": "VASP 6.6.1", "in_general": "The crystal is relaxed with density functional theory in VASP, a plane-wave PAW code, using vdW-DF-cx, a nonlocal van der Waals functional, with spin. DFT starts from a learned potential's guess (PET-MAD or PET-OMat) where that lies near the starting structure, and from the starting structure too where the guess goes far. A few collinear magnetic orders are tried wherever a moment survives, and the relaxation keeps the starting symmetry unless such an order lowers it. All this is at 0 K, for perfectly ordered crystals, without zero-point energy, spin–orbit coupling or a Hubbard U. VASP gives the energies, forces and stresses, and our own optimiser moves the atoms and the cell, with the stress corrected for the finite cutoff.", "caveats": ["Holding 4f in the core can leave false steps in formation energy against La and Lu, which keep it in the valence. We haven't measured them in vdW-DF-cx. A frozen 4f shell overstates the lanthanides' contraction. In our r²SCAN tests against measured cells, insulators' volumes were typically 2% too large with Pr or Nd and 1 to 2% too small with Dy to Tm, against 0.5% too large with Y, La or Lu.", "Our PAW files hold the 4f electrons of Tm in the core, as those of a trivalent ion, so its 4f moments and levels are left out unless a method treats that shell by name."]}, "notes": ["Tm is calculated as trivalent, with its 4f electrons held in the core, so their moment and levels are left out.", "Holding 4f in the core can leave false steps in formation energy against La and Lu, which keep it in the valence. We haven't measured them in vdW-DF-cx. A frozen 4f shell overstates the lanthanides' contraction. In our r²SCAN tests against measured cells, insulators' volumes were typically 2% too large with Pr or Nd and 1 to 2% too small with Dy to Tm, against 0.5% too large with Y, La or Lu."], "values": {"volume_Å3_per_atom": 20.84, "density_g_per_cm3": 9.33, "formation_energy_eV_per_atom": -0.369, "band_gap_eV": 0.0, "magnetic_order_without_4f_moments": "none"}, "structure": {"cell": {"a": 3.467}, "sites": [["Tm", "1a", 0, 0, 0], ["Zn", "1b", 0.5, 0.5, 0.5]], "relaxed_in": "vdW-DF-cx", "starting_structure": "a measured one from the Crystallography Open Database", "before_relaxation": {"space_group": "Pm-3m", "cell": {"a": 3.514}, "sites": [["Tm", "1a", 0, 0, 0], ["Zn", "1b", 0.5, 0.5, 0.5]]}}, "measured": ["Measured at an unlisted temperature: a = 3.514 Å (Sov. J. Contemp. Phys. 25, 24, 1990; COD 1539463). The relaxed volume is 4.0% smaller."], "notes_on_the_results": {"notes": ["Relaxed TmZn: space group Pm-3m, 2 atoms in the primitive cell, 20.84 Å³ per atom, 9.33 g/cm³", "Neighbours: Tm has 8 Zn at 3.00 Å and 6 Tm at 3.47 Å. Zn has 8 Tm at 3.00 Å [cube]. The shortest Zn–Zn distance is 3.47 Å.", "Formation energy: −0.369 eV per atom, from hcp Tm (space group P6_3/mmc) and hcp Zn (space group P6_3/mmc).", "Magnetism: no moments. No lower state came from starting with parallel or opposed spins. The first, coarse run had moments, which died in the relaxation. Tm's 4f moment is left out, since its 4f electrons are held in the core.", "Band gap (vdW-DF-cx): none, so it is a metal. The density of states at the Fermi level, averaged over about 0.1 eV, is 1.11 per eV per atom."]}, "run_times": {"this_calculation": ["The learned potential PET-OMat, first guess at the structure, which DFT may not use (2 atoms): 7 s on 4 vCPUs (Intel Xeon).", "VASP, vdW-DF-cx single point, 7 runs (light settings): from 7 s (2 atoms, 11×11×11 k-mesh) to 40 s (4 atoms, 512 k-points, spin-polarised) on 16 vCPUs, summing to 2.4 min.", "The learned potential PET-OMat, finite-difference Hessian to precondition DFT's relaxation, 3 runs (2 atoms): 8 to 9 s each on 4 vCPUs (Intel Xeon), summing to 25 s.", "VASP, vdW-DF-cx relaxation, 3 runs (2 atoms, 3 steps): from 39 s to 74 s (both of those: 1,024 k-points, spin-polarised) on 16 vCPUs, summing to 2.6 min.", "VASP, vdW-DF-cx single point with band energies (2 atoms, 11×11×11 k-mesh, bands at 118 k-points): 19 s on 16 vCPUs (AMD EPYC).", "Together these used 87 vCPU-minutes."]}}